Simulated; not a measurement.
{"subject": "A step of wet etching: the Si–Ge bond of SiH₂(GeH₃)–GeH₃, attacked in water by HF₂⁻, with 1 further water molecule", "context": "The cluster is a free molecule that stands for one site of SiGe, with no lattice to hold it. The etchant is met in buffered and dilute HF. Clusters and etchants are crossed systematically, so this needn't be a workable etch, and one step's rate isn't a film's etch rate.", "cluster_smiles": "[GeH3][SiH2:1][GeH3:2]", "etchant_smiles": "[F-:3].F", "numbered_atoms": "1 is the centre, 2 leaves it, and 3 or an atom like it attacks. Protons on N, O, S and halogens are free to move, so the names are of the starting forms.", "total_charge": -1, "method": {"search": "A learned potential (OrbMol-v2), with a correction for the solvent that we fitted to DFT, searched at random for the complexes, intermediates and saddles, with protons passing directly or by way of the other molecules. It kept only paths on which the named etchant breaks the named bond, though a water may bind the centre too, and which leave the cluster's other bonds whole. So an attack by another of the molecules, on another bond or on a capping group may be faster. Most of that search ran on a quicker network that we taught to copy the potential, which then refined the lowest. All structures are closed shells, so no path by way of radicals, or of the solid's own electrons and holes, was searched.", "structures_and_vibrations": "B3LYP-D4 in PySCF, in a C-PCM continuum of water with SMD's radii (but at least 2 Å for metals), then converged the lowest candidates, followed each saddle downhill to both its ends by relaxations in short steps, and gave the vibrations, by differences of its forces. Its basis is def2-SVP on H to F, and def2-TZVP on heavier atoms without the main groups' f functions, with diffuse functions on N, chalcogens and halogens. Every structure, vibration and energy here is from DFT or beyond. ", "energies": "Final energies are single points by PySCF, in the def2-TZVPD basis with density fitting, in SMD's continuum of water at 25 °C, with SMD18's radii for Br and I and at least 2 Å for each metal. Elements past Kr have def2's scalar-relativistic core potentials, and there is no other relativity, no spin–orbit coupling and no counterpoise correction. The second continuum is C-PCM, with 1.2 times the van der Waals radii (1.32 Å for H, and at least 2.4 Å for metals) and no surface tensions. The values in a vacuum are on the same structures. There most ions with two or more negative charges don't bind their last electrons, which only the basis holds in. CCSD(T) is a composite estimate of its basis limit in a vacuum, with ωB97M-V's solvation energy added: Hartree–Fock in quadruple zeta, MP2's correlation extrapolated from triple and quadruple zeta (both by PySCF), and Psi4's DLPNO-CCSD(T) less its local MP2 in triple zeta, with its normal cut-offs, but for a tight one on pairs and looser ones on triples. The bases are jun-cc-pV(n+d)Z for H, B to F and Al to Cl, cc-pwCVnZ for the d block, and aug-cc-pwCVnZ less its highest diffuse shell for the heavier p block, with core potentials from Cu on. The d block's outer cores and the heavier p block's d shells are correlated, and other cores are frozen. On 14 small reactions of ours, the local approximation was 0.014 eV (0.6% of their mean size) from canonical CCSD(T) on average, and at most 0.04 eV (3%), and bound every complex a little too weakly.", "charges_and_bond_orders": "Charges, Wiberg's bond orders (both in intrinsic atomic orbitals) and frontier levels are ωB97M-V's in SMD. Atoms are numbered by their lines in that point's own structure, and angles are in degrees.", "free_energies": "A free energy adds to each method's energy the zero-point and thermal terms of a rigid rotor and harmonic oscillator, with Grimme's free-rotor entropy for soft modes, at 1 mol/L. Each state is the lowest arrangement that was found for it, with no symmetry number or entropy of conformers, so values are for one bond. Changes of conformer and of hydrogen bonds, the moves of protons away from an intermediate's centre or within the reactants' and products' complexes, and a metal's uptake of water are all taken to be fast.", "barriers_and_rates": "The barrier is the largest rise in free energy along the path, from the separate reactants, their complex, or any intermediate that is reached before that rise's top. B3LYP-D4, with estimated thermal terms, judges which minima off the path are so reached. But where such a minimum seemed deep enough to raise the barrier, and its way in lay within about 30 kJ/mol of that top, ωB97M-V at 25 °C settles it for all methods. Every method's barrier is along the path that is lowest by ωB97M-V, which needn't be its own lowest. Rates are Eyring's, with no tunnelling or recrossing. The continuum is that of pure water at 25 °C at every temperature, which is a rough stand-in for a hot or concentrated bath, and its own entropy is counted in the energy. Bringing molecules together costs a gas's entropy here, so a barrier from the separate reactants probably grows too fast with temperature, by roughly 15 kJ/mol in 100 K, and these rates give no reliable activation energy."}, "known_errors": "These calculations missed their check against measurements, in every method. On 31 measured rates of molecules in water, ωB97M-V's barriers are 13 kJ/mol (17%) off on average, which is over a hundredfold in rate. It orders 49 of 53 clearly different pairs of molecules' rates rightly, but its differences are about as far off as the measured ones are large. Against 19 etch rates of Si, Ge and their compounds, each taken as one site's barrier, it's 27 kJ/mol (30%) off, and orders only 16 of 21 clear pairs rightly, so it doesn't predict selectivities. Its 22 activation energies are 30 kJ/mol (51%) too low on average. No molecule tested an oxidation, fluoride's attack on Si, or any bond of Si or Ge but Si–O, and nothing tested HfO₂, ZrO₂, a low-k film or any III–V compound but AlN. For bonds of Ge, ωB97M-V rightly makes SiGe slower than Si in TMAH, but with a barrier 40 kJ/mol (46%) too high. That of Ge in H₂O₂ is 57 (83%) too high, which wrongly makes it slower than Si there, though it really etches far faster. The continuum alone hydrates a small ion too weakly, so with few waters the separate reactants lie too high, by tens of kJ/mol where there are none, and the levels above them are too low. The barrier can still be much higher, with so little water to carry a proton or hydrate the group that leaves. In our own tests, three new searches in place of the one, with an earlier and less thorough way of following them up, moved 102 barriers by 4 kJ/mol (6%) on average, 13 of them by over 10, and by at most 26. Converging and vibrating the structures again in a triple-zeta basis on every atom moved 21 smaller cases' barriers by 1.2 kJ/mol (1.4%) on average, and by at most 4. The forces leave out the grid's response. Adding it, on a finer grid, moved 34 structures' free energies by 0.3 kJ/mol on average (0.4% of a typical barrier), and by at most 3.", "separate_reactants": {"about": "The zero of every level is the cluster alone at 1 mol/L, and the etchant together with its waters at 1 mol/L, each in the continuum.", "cluster": {"centre": "Si2", "centre's_charge": 0.28, "centre's_neighbours": [{"atoms": "Si2–Ge3", "group": "GeH₃, which leaves", "length_ang": 2.39, "bond_order": 1.0, "charge": 0.23}, {"atoms": "Si2–Ge1", "group": "GeH₃", "length_ang": 2.391, "bond_order": 1.0, "charge": 0.23, "angle_from_the_leaving_atom": 111}, {"atoms": "Si2–H7", "group": "H", "length_ang": 1.488, "bond_order": 0.96, "charge": -0.12, "angle_from_the_leaving_atom": 110}, {"atoms": "Si2–H8", "group": "H", "length_ang": 1.488, "bond_order": 0.96, "charge": -0.12, "angle_from_the_leaving_atom": 109}], "highest_filled_eV": -9.557, "lowest_empty_eV": 1.316}, "etchant_with_its_waters": {"molecules": "HF₂⁻ + H₂O", "highest_filled_eV": -11.22, "imaginary_modes_counted_as_real_per_cm": ["16i"]}}, "mechanism": "associative: the centre takes a new group, and the bond breaks afterwards", "lowest_path_found": [{"point": "the reactants' complex", "molecules": "Ge₂SiH₈ + HF₂⁻ + H₂O", "free_energy_at_25_C_kJ_per_mol": {"ωB97M-V": 31.2, "PBE0-D3(BJ)": 32.2, "r²SCAN-D4": 30.4, "LC-ωPBE-D3(BJ)": 32.5, "CCSD(T)": 33.3, "ωB97M-V in C-PCM": 38.3}, "energy_without_thermal_terms_by_ωB97M-V_kJ_per_mol": -15.3, "centre": "Si2", "centre's_charge": 0.28, "centre's_neighbours": [{"atoms": "Si2–Ge3", "group": "GeH₃, which leaves", "length_ang": 2.39, "bond_order": 1.0, "charge": 0.23}, {"atoms": "Si2–Ge1", "group": "GeH₃", "length_ang": 2.39, "bond_order": 1.0, "charge": 0.23, "angle_from_the_leaving_atom": 113}, {"atoms": "Si2–H10", "group": "H", "length_ang": 1.488, "bond_order": 0.96, "charge": -0.12, "angle_from_the_leaving_atom": 110}, {"atoms": "Si2–H11", "group": "H", "length_ang": 1.489, "bond_order": 0.96, "charge": -0.12, "angle_from_the_leaving_atom": 109}]}, {"point": "saddle 1", "what": "Between the two ends of its descents, Si2–F4 forms.", "unstable_mode_per_cm": "116i", "that_mode_mostly_changes": ["Si2–F4"], "free_energy_at_25_C_kJ_per_mol": {"ωB97M-V": 68.6, "PBE0-D3(BJ)": 71.8, "r²SCAN-D4": 66.6, "LC-ωPBE-D3(BJ)": 76.5, "CCSD(T)": 74.8, "ωB97M-V in C-PCM": 64.0}, "energy_without_thermal_terms_by_ωB97M-V_kJ_per_mol": 14.3, "centre": "Si2", "centre's_charge": 0.46, "centre's_neighbours": [{"atoms": "Si2–Ge3", "group": "GeH₃, which leaves", "length_ang": 2.388, "bond_order": 0.98, "charge": 0.21}, {"atoms": "Si2–Ge1", "group": "GeH₃", "length_ang": 2.447, "bond_order": 0.89, "charge": 0.1, "angle_from_the_leaving_atom": 101}, {"atoms": "Si2–F4", "group": "F", "length_ang": 2.213, "bond_order": 0.15, "charge": -0.71, "hydrogen_bonds_accepted": 1, "angle_from_the_leaving_atom": 80}, {"atoms": "Si2–H10", "group": "H", "length_ang": 1.483, "bond_order": 0.94, "charge": -0.14, "angle_from_the_leaving_atom": 118}, {"atoms": "Si2–H11", "group": "H", "length_ang": 1.483, "bond_order": 0.94, "charge": -0.14, "angle_from_the_leaving_atom": 118}]}, {"point": "intermediate 1", "what": "an adduct", "molecules": "Ge₂SiH₈F⁻ + HF + H₂O", "free_energy_at_25_C_kJ_per_mol": {"ωB97M-V": 53.9, "PBE0-D3(BJ)": 58.3, "r²SCAN-D4": 52.4, "LC-ωPBE-D3(BJ)": 67.5, "CCSD(T)": 56.8, "ωB97M-V in C-PCM": 47.3}, "energy_without_thermal_terms_by_ωB97M-V_kJ_per_mol": 1.7, "centre": "Si2", "centre's_charge": 0.6, "centre's_neighbours": [{"atoms": "Si2–Ge3", "group": "GeH₃, which leaves", "length_ang": 2.54, "bond_order": 0.76, "charge": 0.0}, {"atoms": "Si2–Ge1", "group": "GeH₃", "length_ang": 2.395, "bond_order": 0.96, "charge": 0.17, "angle_from_the_leaving_atom": 92}, {"atoms": "Si2–F4", "group": "F", "length_ang": 1.862, "bond_order": 0.3, "charge": -0.67, "hydrogen_bonds_accepted": 1, "angle_from_the_leaving_atom": 177}, {"atoms": "Si2–H10", "group": "H", "length_ang": 1.489, "bond_order": 0.91, "charge": -0.17, "angle_from_the_leaving_atom": 90}, {"atoms": "Si2–H11", "group": "H", "length_ang": 1.489, "bond_order": 0.91, "charge": -0.17, "angle_from_the_leaving_atom": 90}]}, {"point": "saddle 2", "what": "Between the two ends of its descents, Si2–Ge3 breaks, H15 moves from F4 to O6 and H16 moves from O6 to Ge3.", "unstable_mode_per_cm": "1518i", "that_mode_mostly_changes": ["O6–H16", "Ge3–H16"], "free_energy_at_25_C_kJ_per_mol": {"ωB97M-V": 96.7, "PBE0-D3(BJ)": 101.7, "r²SCAN-D4": 87.1, "LC-ωPBE-D3(BJ)": 111.0, "CCSD(T)": 106.2, "ωB97M-V in C-PCM": 95.6}, "energy_without_thermal_terms_by_ωB97M-V_kJ_per_mol": 64.1, "centre": "Si2", "centre's_charge": 0.94, "centre's_neighbours": [{"atoms": "Si2–Ge3", "group": "GeH₃, which leaves", "length_ang": 3.825, "bond_order": 0, "charge": -0.1}, {"atoms": "Si2–Ge1", "group": "GeH₃", "length_ang": 2.392, "bond_order": 0.97, "charge": 0.2, "angle_from_the_leaving_atom": 81}, {"atoms": "Si2–F5", "group": "F", "length_ang": 1.644, "bond_order": 0.6, "charge": -0.6, "hydrogen_bonds_accepted": 0, "angle_from_the_leaving_atom": 159}, {"atoms": "Si2–H10", "group": "H", "length_ang": 1.48, "bond_order": 0.92, "charge": -0.16, "angle_from_the_leaving_atom": 54}, {"atoms": "Si2–H11", "group": "H", "length_ang": 1.48, "bond_order": 0.92, "charge": -0.16, "angle_from_the_leaving_atom": 88}], "other_changing_bonds": [{"atoms": "Ge3–H16", "length_ang": 1.83, "bond_order": 0.58}, {"atoms": "F4–H15", "length_ang": 1.173, "bond_order": 0.38}, {"atoms": "O6–H15", "length_ang": 1.179, "bond_order": 0.46}, {"atoms": "O6–H16", "length_ang": 1.281, "bond_order": 0.36}]}, {"point": "the products' complex", "molecules": "GeSiH₅F₂⁻ + GeH₄ + H₂O", "free_energy_at_25_C_kJ_per_mol": {"ωB97M-V": -57.3, "PBE0-D3(BJ)": -28.3, "r²SCAN-D4": -43.7, "LC-ωPBE-D3(BJ)": -40.5, "CCSD(T)": -48.5, "ωB97M-V in C-PCM": -53.8}, "energy_without_thermal_terms_by_ωB97M-V_kJ_per_mol": -105.5, "centre": "Si2", "centre's_charge": 1.01, "centre's_neighbours": [{"atoms": "Si2–Ge3", "group": "GeH₄, which leaves", "length_ang": 4.42, "bond_order": 0, "charge": 0.39}, {"atoms": "Si2–Ge1", "group": "GeH₃", "length_ang": 2.401, "bond_order": 0.93, "charge": 0.13}, {"atoms": "Si2–F4", "group": "F", "length_ang": 1.831, "bond_order": 0.37, "charge": -0.66, "hydrogen_bonds_accepted": 1}, {"atoms": "Si2–F5", "group": "F", "length_ang": 1.758, "bond_order": 0.43, "charge": -0.69, "hydrogen_bonds_accepted": 0}, {"atoms": "Si2–H10", "group": "H", "length_ang": 1.488, "bond_order": 0.9, "charge": -0.2}, {"atoms": "Si2–H11", "group": "H", "length_ang": 1.487, "bond_order": 0.9, "charge": -0.21}]}], "barrier": {"at_25_C_kJ_per_mol": {"ωB97M-V": 96.7, "PBE0-D3(BJ)": 101.7, "r²SCAN-D4": 87.1, "LC-ωPBE-D3(BJ)": 111.0, "CCSD(T)": 106.2, "ωB97M-V in C-PCM": 95.6}, "range_over_the_methods_kJ_per_mol": 23.9, "that_range_as_percent_of_ωB97M-V's_barrier": 25, "by_ωB97M-V_it_runs": "from the separate reactants to saddle 2", "its_parts_by_ωB97M-V_kJ_per_mol": {"energy_in_a_vacuum": 11.2, "the_continuum": 52.9, "zero_point_energy": -13.2, "thermal_enthalpy": 1.8, "minus_T_times_entropy": 44.0}, "the_same_rise_by_the_structures'_B3LYP-D4_kJ_per_mol": 108.2}, "rates": [{"celsius": 25, "barrier_by_ωB97M-V_kJ_per_mol": 96.7, "log10_of_the_rate_per_second_with_1_mol_per_L_of_etchant": {"ωB97M-V": -4.1, "PBE0-D3(BJ)": -5.0, "r²SCAN-D4": -2.5, "LC-ωPBE-D3(BJ)": -6.7, "CCSD(T)": -5.8, "ωB97M-V in C-PCM": -4.0}, "log10_of_the_dilute_rate_constant_from_the_separate_reactants_by_ωB97M-V_L_per_mol_s": -4.1}, {"celsius": 80, "barrier_by_ωB97M-V_kJ_per_mol": 105.5, "log10_of_the_rate_per_second_with_1_mol_per_L_of_etchant": {"ωB97M-V": -2.7, "PBE0-D3(BJ)": -3.5, "r²SCAN-D4": -1.3, "LC-ωPBE-D3(BJ)": -4.9, "CCSD(T)": -4.1, "ωB97M-V in C-PCM": -2.6}}], "net_reaction": {"about": "That bond's reaction with the neutral reagent, between separate molecules in the continuum with no explicit water, each at 1 mol/L but for water, which is pure. Against eight measured equilibria, ωB97M-V's net reactions are 28 kJ/mol (109%) too favourable for the four in which HF replaces a borate's OH, and 6 (47%) off on average for the rest. Against the NBS tables (Wagman et al., J. Phys. Chem. Ref. Data 11, Suppl. 2, 1982), ωB97M-V in SMD hydrates a lone HF 14 kJ/mol (43%) too weakly, and a water 4 kJ/mol (16%) too strongly, which by itself makes the side with HF too high.", "smiles": "F + [GeH3][SiH2][GeH3] >> F[SiH2][GeH3] + [GeH4]", "free_energy_at_25_C_kJ_per_mol": {"ωB97M-V": -91.7, "PBE0-D3(BJ)": -72.5, "r²SCAN-D4": -87.4, "LC-ωPBE-D3(BJ)": -81.4, "CCSD(T)": -86.2, "ωB97M-V in C-PCM": -91.9}, "energy_without_thermal_terms_by_ωB97M-V_kJ_per_mol": -83.6}, "other_saddles_or_held_points": {"about": "These are the structures' own B3LYP-D4 energies, with no thermal terms, above the reactants' complex. None is on the paths above.", "list": [{"between": ["intermediate 1", "an intermediate with the bond broken and a new group on the centre"], "is_a_saddle": false, "energy_kJ_per_mol": 63.1, "changing_bonds_ang": ["Si–Ge 3.91"]}, {"between": ["the reactants' complex", "an intermediate with the bond broken and a new group on the centre"], "is_a_saddle": true, "energy_kJ_per_mol": 82.5, "changing_bonds_ang": ["Si–Ge 2.99"]}]}, "starts_in_the_search": 10733, "series": ["Si–GeH₃, with H or GeH₃ on the centre, in which what changes is the number of GeH₃ groups on the centre", "Si(GeH₃)–GeH₃, with H or OH on the centre, in which what changes is the number of OH groups on the centre", "Si(GeH₃)–GeH₃, with H or F on the centre, in which what changes is the number of F groups on the centre", "MH₂ with two M′H₃ groups, one of which leaves, in which what changes is the elements M and M′", "SiH₂(GeH₃)–GeH₃ with each etchant"], "structures_ang": {"the separate cluster": ["Ge -1.961 -0.333 0.190", "Si 0.163 0.576 0.803", "Ge 1.845 -0.081 -0.761", "H -2.370 0.162 -1.212", "H -1.897 -1.874 0.157", "H -3.062 0.081 1.189", "H 0.534 0.108 2.167", "H 0.075 2.062 0.844", "H 1.973 -1.617 -0.805", "H 3.225 0.506 -0.394", "H 1.476 0.410 -2.177"], "the reactants' complex": ["Ge -1.835 -0.595 1.023", "Si -0.568 1.417 1.269", "Ge 1.704 1.167 0.572", "F -0.867 0.933 -2.741", "F 0.294 -1.055 -2.733", "O 1.031 -2.520 -0.675", "H -1.167 -1.745 1.802", "H -3.259 -0.400 1.589", "H -1.960 -1.012 -0.454", "H -1.211 2.516 0.499", "H -0.584 1.808 2.706", "H 2.556 2.369 1.036", "H 1.816 1.061 -0.960", "H 2.313 -0.111 1.188", "H -0.329 0.014 -2.728", "H 0.753 -1.929 -1.421", "H 1.313 -1.918 0.028"], "saddle 1": ["Ge 1.502 -2.601 0.320", "Si 0.997 -0.207 0.339", "Ge -1.081 -0.208 1.515", "F 0.580 1.966 0.346", "F -0.643 1.943 -3.502", "O -1.244 2.562 -1.238", "H 2.838 -2.997 -0.380", "H 1.612 -3.234 1.739", "H 0.424 -3.468 -0.397", "H 2.202 0.273 1.059", "H 0.966 0.027 -1.125", "H -1.527 -1.628 1.946", "H -1.002 0.646 2.801", "H -2.225 0.374 0.653", "H -0.896 2.187 -2.548", "H -2.010 2.042 -0.946", "H -0.494 2.322 -0.581"], "intermediate 1": ["Ge -1.552 -0.167 -0.296", "Si 0.492 -0.629 0.863", "Ge -0.205 0.808 2.837", "F 1.086 -1.707 -0.535", "F 1.064 1.768 -2.673", "O 1.278 -0.661 -2.912", "H -1.722 -0.846 -1.680", "H -2.768 -0.598 0.562", "H -1.716 1.356 -0.525", "H 1.684 0.236 0.642", "H 0.597 -1.819 1.751", "H 0.851 0.863 3.999", "H -0.461 2.334 2.575", "H -1.505 0.398 3.614", "H 1.135 0.774 -2.767", "H 0.543 -1.016 -3.437", "H 1.198 -1.093 -2.018"], "saddle 2": ["Ge -0.843 -1.041 -1.946", "Si -1.811 -0.649 0.205", "Ge 0.792 2.152 0.204", "F 1.527 -1.305 3.045", "F -3.282 -1.384 0.213", "O 2.053 -0.613 0.860", "H 0.693 -1.077 -1.870", "H -1.270 0.055 -2.940", "H -1.344 -2.403 -2.471", "H -2.080 0.776 0.500", "H -1.051 -1.270 1.314", "H 1.889 3.251 -0.064", "H -0.099 2.893 1.267", "H -0.096 2.324 -1.082", "H 1.771 -0.972 1.947", "H 1.475 0.501 0.598", "H 1.676 -1.239 0.221"], "the products' complex": ["Ge -1.450 -0.624 1.197", "Si -1.428 -0.767 -1.199", "Ge 1.386 2.255 0.376", "F -0.328 -2.218 -1.015", "F -2.487 0.624 -1.390", "O 2.240 -1.836 -0.291", "H -0.023 -0.535 1.795", "H -2.077 -1.894 1.834", "H -2.238 0.577 1.781", "H -2.404 -1.650 -1.893", "H -0.358 -0.105 -1.991", "H 1.951 1.183 -0.571", "H 1.764 1.912 1.827", "H 1.985 3.624 0.002", "H 2.309 -0.880 -0.146", "H 1.302 -1.973 -0.552", "H -0.143 2.306 0.238"]}, "run_times": ["search by a learned potential (OrbMol-v2) plus a model of solvation, 2 runs (11 to 17 atoms): 15 to 1,100 s each on 16 vCPUs (AMD EPYC, Intel Xeon).", "convergence of saddles, with the descents to their ends, by B3LYP-D4 in C-PCM water, in PySCF, 5 runs (17 atoms): 287 to 1,098 s each on 8 vCPUs (AMD EPYC, Intel Xeon).", "relaxation of the lowest candidates by B3LYP-D4 in C-PCM water, in PySCF, 3 runs (17 atoms): 182 to 246 s each on 8 vCPUs (AMD EPYC, Intel Xeon).", "vibrations by B3LYP-D4 in C-PCM water, in PySCF, 5 runs (17 atoms): 227 to 342 s each on 16 vCPUs (AMD EPYC, Intel Xeon).", "relaxation of the lowest candidates by B3LYP-D4 in C-PCM water, in PySCF, 5 runs (2 to 11 atoms): 12 to 71 s each on 4 vCPUs (AMD EPYC).", "vibrations by B3LYP-D4 in C-PCM water, in PySCF, 5 runs (2 to 11 atoms): 7 to 201 s each on 4 vCPUs (AMD EPYC).", "search by a learned potential (OrbMol-v2) plus a model of solvation, 4 runs (2 to 8 atoms): 11 to 308 s each on 4 vCPUs (AMD EPYC).", "def2-TZVPD single points in PySCF, in four functionals in SMD water, and in ωB97M-V also in C-PCM and a vacuum, 10 runs (2 to 17 atoms): 11 to 315 s each on 4 vCPUs (AMD EPYC, Intel Xeon)."]}